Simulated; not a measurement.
{"material": "amorphous SiO₂/largely crystalline HfO₂ with an oxide layer of 50% Pr and 50% Zr", "family": "dipole layers between amorphous silica and largely crystalline hafnia", "design": {"dopant": "Zr", "codopant": "Pr", "share": 50}, "added_cations_1e14_per_cm2": {"Pr": 3.63, "Zr": 3.63}, "method": "Learned potentials made this structure. NEP89 quenched the two films, and PET-MAD relaxed them, and then, with every mass set to 25 u, melted the middle of the stack at 5000 K, held it at 3200 K for 4.5 ps, cooled it to 1400 K in 9 ps and then to 100 K, and relaxed it. r²SCAN in our DFT code at 500 eV (PAW, Γ point, dipole correction) then relaxed it for up to 12 steps, towards 0.12 eV/Å. Atoms tagged 0 stayed where the potentials put them, and those tagged 2 moved as one body. The undoped stacks' and crystalline oxides' values were calculated beforehand in our DFT code, with the same PAW files. A threshold shift is the vacuum step of a blank, which is the same stack with a layer of HfO₂, less this stack's. The learned potential is poor for open 4f shells, so it melted La in place of Pr, and only the DFT relaxation tells the two apart. There Pr is trivalent, with its 4f electrons held in the core, so their levels are left out of the gap.", "check_against_measurements": "This method missed its check: for six elements, differences between mean shifts were 0.32 V off, where 0.25 was allowed and predicting no change gives 0.44. That supports a large change's direction, and not its size. The other quantities are unchecked. No measured shift was compared for Pr. No measured shift was compared for Zr.", "limits": "There is no silicon channel, gate metal or fixed charge, and the layer was put at the interface by hand. The potentials have no explicit long-range electrostatics. PET-MAD's energies favour large dipoles more than r²SCAN's do, so it probably exaggerates differences between layers. The slab's free faces can set its gap. The melt's height is fixed by an assumed volume for each oxide, which the added thickness mostly repeats.", "note": "This is one small glass. Its step scatters from glass to glass by 0.6 to 1.2 V, depending on the layer, so only the mean of many is a prediction. A state's shares are as our DFT code divides it among the atoms, and another division would give other shares.", "caution": "Some of these results are doubtful; see the notes after them.", "zero_of_the_shifts": "The blank only adds HfO₂ to HfO₂, which should shift nothing, yet its vacuum step lies 0.26 ± 0.05 V from that of the stack with no layer, for an unknown cause. So the zero of these shifts is unsure by about that much, and those from the blank were mostly more negative than the measured ones.", "threshold_shift_of_all_cells_V": {"mean": -0.477, "standard_error": 0.066, "cells": 127, "mean_from_the_stack_with_no_layer": -0.214}, "r2SCAN": {"vacuum_step_hafnia_less_silica_eV": -1.119, "slab_gap_eV": 4.025, "highest_filled_state_shares": {"O": 0.95, "Si": 0.04, "Hf": 0.0, "Pr": 0.02, "Zr": 0.0}, "lowest_empty_state_shares": {"O": 0.37, "Si": 0.0, "Hf": 0.3, "Pr": 0.03, "Zr": 0.29}, "threshold_shift_V": -0.026, "largest_force_left_eV_per_angstrom": 0.103, "dopants": {"Pr": {"effective_coordination_number": 5.14, "oxygen_bond_angstrom": 2.395, "share_of_its_oxygens_on_Si": 0.71, "share_of_its_oxygens_on_Hf": 0.33}, "Zr": {"effective_coordination_number": 4.98, "oxygen_bond_angstrom": 2.056, "share_of_its_oxygens_on_Si": 0.26, "share_of_its_oxygens_on_Hf": 0.68}}, "Si_O_Si_bridges": 40, "oxygens_on_one_Si": 16, "O_O_bonds": 0}, "structure_from_the_learned_potentials": {"cell_angstrom": [10.5, 10.5, 29.0], "elements": "O O O O O O O O O Si O O Si Si O Si Si Si O O O O O O O Si O O O O O Si O O O O O O O O O O Si Si Si O Si O O O Si O O O Si Si O O Si Si Si O Si O Si Si O O Si O Si Si O Hf O O Hf Hf Hf O O Hf Hf O O O O Hf O O O O Hf Hf Hf Hf Hf O O O O Hf Hf O O O Hf O Hf O O O Hf Hf O O Hf O O Hf O Hf O O O Hf Hf O O O O O O Hf O O O O O O O O O O O Pr O O Zr O O O O Zr Pr O O O O O Pr Zr Pr O O Zr", "tags": "0110111011010100010100100010011100100001110011011111110100010000010011112111221212211112112211111122211222221222112122222212122111112212221211111111111111111111111111", "positions_angstrom": [[2.528, 2.356, 7.599], [10.418, 8.636, 10.314], [9.036, 1.789, 14.311], [9.384, 2.866, 5.327], [0.796, 4.465, 11.909], [7.109, 3.492, 13.765], [7.48, 1.204, 12.25], [5.701, 1.542, 7.985], [5.495, 4.018, 9.09], [2.825, 6.955, 9.446], [9.777, 0.232, 5.596], [4.344, 6.482, 9.191], [1.121, 2.605, 8.373], [8.325, 1.677, 10.93], [4.651, 5.591, 5.057], [5.046, 5.304, 8.211], [5.757, 1.38, 6.372], [9.268, 9.604, 9.638], [10.267, 6.33, 7.412], [9.309, 2.834, 11.496], [6.161, 8.542, 7.714], [0.676, 4.146, 8.217], [2.625, 8.161, 10.577], [8.3, 8.687, 6.045], [2.06, 7.514, 8.197], [2.782, 2.344, 5.981], [3.912, 0.898, 13.786], [6.246, 7.569, 5.271], [6.214, 5.723, 7.179], [9.339, 0.538, 10.394], [7.224, 8.948, 15.318], [10.408, 3.716, 10.721], [2.756, 3.814, 5.293], [6.211, 10.37, 5.897], [2.081, 2.575, 14.836], [10.495, 1.789, 7.532], [9.468, 9.701, 8.051], [2.093, 6.323, 5.888], [4.251, 1.66, 5.759], [4.746, 1.779, 10.445], [0.926, 2.578, 10.004], [7.762, 9.163, 9.838], [6.706, 8.83, 6.217], [8.045, 3.649, 5.913], [1.158, 8.464, 11.356], [6.23, 5.921, 13.784], [3.29, 5.213, 5.875], [8.587, 5.592, 15.05], [6.481, 1.192, 14.7], [5.219, 9.008, 10.23], [1.742, 4.004, 15.602], [6.678, 6.872, 9.94], [1.391, 9.688, 12.316], [2.012, 5.696, 10.05], [1.117, 7.121, 6.926], [2.854, 1.111, 15.021], [1.428, 1.684, 5.332], [7.371, 4.934, 5.085], [9.78, 4.975, 8.178], [7.537, 1.906, 13.711], [6.162, 5.963, 5.574], [6.855, 2.518, 5.936], [9.676, 9.382, 6.48], [8.59, 4.231, 7.353], [10.389, 1.69, 5.9], [6.425, 8.351, 9.353], [3.717, 4.89, 7.406], [0.492, 8.458, 6.235], [7.569, 5.088, 13.795], [9.568, 4.823, 9.813], [5.74, 2.405, 9.367], [1.973, 5.6, 11.667], [3.554, 9.132, 23.943], [3.493, 4.38, 18.557], [0.067, 2.816, 20.196], [5.406, 5.499, 18.263], [1.805, 2.731, 23.513], [1.805, 7.98, 23.51], [10.204, 6.02, 13.608], [7.056, 6.691, 23.879], [3.591, 0.372, 20.156], [3.554, 5.316, 22.412], [5.305, 7.979, 23.511], [10.099, 0.806, 16.595], [3.129, 4.342, 16.403], [5.134, 3.065, 18.08], [7.07, 5.498, 20.237], [0.058, 0.066, 22.412], [4.311, 9.056, 16.214], [1.855, 3.13, 18.421], [0.052, 3.881, 23.936], [5.303, 9.446, 22.123], [1.878, 1.67, 19.819], [5.251, 1.725, 19.776], [5.432, 6.798, 19.821], [0.198, 9.757, 18.171], [7.067, 4.165, 18.426], [7.103, 8.069, 20.291], [0.056, 6.692, 23.879], [3.556, 1.441, 23.885], [1.805, 4.195, 22.121], [6.882, 9.446, 18.827], [3.659, 9.876, 17.908], [8.807, 9.45, 22.119], [1.807, 1.469, 21.931], [8.808, 6.721, 21.925], [8.805, 2.729, 23.506], [0.056, 9.133, 23.937], [8.855, 1.497, 19.85], [7.052, 3.88, 23.932], [5.301, 1.467, 21.925], [7.056, 1.44, 23.876], [8.701, 6.852, 19.726], [1.608, 7.034, 19.742], [5.305, 6.718, 21.928], [1.86, 0.47, 18.143], [5.303, 2.73, 23.506], [8.804, 4.198, 22.118], [8.81, 1.47, 21.923], [0.054, 5.315, 22.411], [1.807, 6.717, 21.928], [7.055, 0.064, 22.41], [0.149, 0.295, 20.17], [3.555, 3.882, 23.939], [10.304, 8.072, 19.436], [7.054, 5.315, 22.411], [3.555, 0.064, 22.416], [10.495, 5.648, 20.296], [5.062, 8.978, 13.078], [3.877, 1.182, 16.298], [3.548, 5.898, 20.155], [4.948, 8.462, 18.87], [1.808, 9.444, 22.119], [8.806, 7.982, 23.507], [9.03, 2.794, 18.271], [3.554, 6.69, 23.883], [0.055, 1.44, 23.883], [5.302, 4.196, 22.117], [7.794, 7.766, 17.916], [7.055, 9.131, 23.936], [6.996, 0.326, 20.351], [3.631, 2.989, 20.107], [2.162, 8.536, 18.564], [8.699, 10.394, 18.546], [7.311, 2.259, 9.844], [10.35, 10.085, 14.447], [7.322, 3.417, 16.518], [5.505, 0.369, 18.234], [5.397, 9.836, 14.803], [1.222, 5.148, 14.573], [10.078, 8.642, 16.566], [8.822, 5.361, 18.292], [1.702, 5.635, 18.368], [9.268, 2.506, 16.268], [3.953, 10.46, 11.532], [1.852, 10.388, 15.14], [7.067, 2.769, 19.855], [3.396, 5.622, 12.306], [1.006, 6.955, 12.134], [9.719, 7.811, 14.14], [5.172, 3.085, 15.694], [0.121, 4.217, 18.741], [5.373, 6.913, 11.851], [8.636, 5.338, 12.597], [0.324, 3.795, 16.472], [8.465, 7.623, 15.995]]}, "structure_after_r2SCAN": {"cell_angstrom": [10.5, 10.5, 29.0], "elements": "O O O O O O O O O Si O O Si Si O Si Si Si O O O O O O O Si O O O O O Si O O O O O O O O O O Si Si Si O Si O O O Si O O O Si Si O O Si Si Si O Si O Si Si O O Si O Si Si O Hf O O Hf Hf Hf O O Hf Hf O O O O Hf O O O O Hf Hf Hf Hf Hf O O O O Hf Hf O O O Hf O Hf O O O Hf Hf O O Hf O O Hf O Hf O O O Hf Hf O O O O O O Hf O O O O O O O O O O O Pr O O Zr O O O O Zr Pr O O O O O Pr Zr Pr O O Zr", "tags": "0110111011010100010100100010011100100001110011011111110100010000010011112111221212211112112211111122211222221222112122222212122111112212221211111111111111111111111111", "positions_angstrom": [[2.528, 2.356, 7.599], [10.427, 8.635, 10.331], [9.108, 1.684, 14.301], [9.384, 2.866, 5.327], [0.825, 4.438, 11.884], [7.185, 3.425, 13.767], [7.51, 1.148, 12.248], [5.701, 1.542, 7.985], [5.465, 4.0, 9.087], [2.83, 6.961, 9.443], [9.777, 0.232, 5.596], [4.339, 6.477, 9.19], [1.121, 2.605, 8.373], [8.316, 1.66, 10.918], [4.651, 5.591, 5.057], [5.046, 5.304, 8.211], [5.757, 1.38, 6.372], [9.27, 9.582, 9.635], [10.267, 6.33, 7.412], [9.307, 2.811, 11.481], [6.161, 8.542, 7.714], [0.676, 4.146, 8.217], [2.623, 8.174, 10.57], [8.3, 8.687, 6.045], [2.06, 7.514, 8.197], [2.782, 2.344, 5.981], [3.992, 0.758, 13.778], [6.246, 7.569, 5.271], [6.214, 5.723, 7.179], [9.322, 0.529, 10.356], [7.36, 8.887, 15.275], [10.399, 3.701, 10.714], [2.756, 3.814, 5.293], [6.211, 10.37, 5.897], [2.207, 2.498, 14.8], [10.495, 1.789, 7.532], [9.468, 9.701, 8.051], [2.093, 6.323, 5.888], [4.251, 1.66, 5.759], [4.716, 1.742, 10.441], [0.92, 2.566, 9.997], [7.781, 9.09, 9.844], [6.706, 8.83, 6.217], [8.045, 3.649, 5.913], [1.165, 8.441, 11.367], [6.337, 5.87, 13.717], [3.29, 5.213, 5.875], [8.67, 5.519, 15.038], [6.549, 1.119, 14.7], [5.241, 8.919, 10.236], [1.882, 3.939, 15.551], [6.694, 6.791, 9.862], [1.41, 9.648, 12.353], [1.993, 5.704, 10.01], [1.117, 7.121, 6.926], [2.956, 1.023, 15.019], [1.428, 1.684, 5.332], [7.371, 4.934, 5.085], [9.78, 4.975, 8.178], [7.607, 1.832, 13.713], [6.162, 5.963, 5.574], [6.855, 2.518, 5.936], [9.676, 9.382, 6.48], [8.59, 4.231, 7.353], [10.389, 1.69, 5.9], [6.444, 8.294, 9.342], [3.717, 4.89, 7.406], [0.492, 8.458, 6.235], [7.663, 5.021, 13.769], [9.564, 4.813, 9.809], [5.712, 2.388, 9.377], [1.993, 5.57, 11.619], [3.701, 9.181, 23.906], [3.633, 4.396, 18.524], [0.204, 2.849, 20.164], [5.553, 5.524, 18.219], [1.952, 2.78, 23.476], [1.952, 8.029, 23.474], [10.299, 5.957, 13.607], [7.203, 6.74, 23.843], [3.739, 0.405, 20.132], [3.701, 5.365, 22.376], [5.452, 8.028, 23.475], [10.226, 0.79, 16.58], [3.27, 4.291, 16.344], [5.274, 3.085, 18.057], [7.222, 5.524, 20.19], [0.205, 0.116, 22.375], [4.462, 9.009, 16.205], [2.002, 3.151, 18.399], [0.199, 3.931, 23.9], [5.45, 9.496, 22.087], [2.017, 1.692, 19.787], [5.397, 1.747, 19.744], [5.578, 6.824, 19.779], [0.337, 9.768, 18.146], [7.206, 4.186, 18.386], [7.25, 8.097, 20.265], [0.202, 6.742, 23.842], [3.703, 1.491, 23.849], [1.952, 4.245, 22.084], [7.021, 9.472, 18.808], [3.795, 9.876, 17.871], [8.954, 9.5, 22.083], [1.954, 1.518, 21.894], [8.955, 6.77, 21.888], [8.952, 2.778, 23.469], [0.203, 9.183, 23.9], [8.994, 1.529, 19.814], [7.199, 3.929, 23.896], [5.448, 1.517, 21.888], [7.203, 1.49, 23.84], [8.844, 6.876, 19.682], [1.75, 7.039, 19.692], [5.452, 6.768, 21.891], [1.999, 0.487, 18.128], [5.45, 2.779, 23.47], [8.951, 4.248, 22.081], [8.957, 1.52, 21.887], [0.201, 5.364, 22.374], [1.954, 6.767, 21.891], [7.202, 0.113, 22.374], [0.291, 0.324, 20.137], [3.702, 3.932, 23.902], [10.448, 8.09, 19.399], [7.201, 5.365, 22.374], [3.702, 0.114, 22.38], [10.637, 5.672, 20.249], [5.139, 8.867, 13.044], [3.983, 1.133, 16.291], [3.69, 5.924, 20.111], [5.086, 8.491, 18.859], [1.955, 9.493, 22.082], [8.953, 8.031, 23.471], [9.182, 2.814, 18.234], [3.702, 6.74, 23.846], [0.202, 1.49, 23.846], [5.449, 4.246, 22.08], [7.916, 7.784, 17.9], [7.202, 9.181, 23.9], [7.13, 0.364, 20.316], [3.78, 3.026, 20.077], [2.296, 8.542, 18.519], [8.837, 10.418, 18.532], [7.28, 2.257, 9.864], [10.44, 10.011, 14.499], [7.449, 3.364, 16.507], [5.643, 0.388, 18.202], [5.522, 9.731, 14.76], [1.346, 5.076, 14.514], [10.175, 8.637, 16.551], [8.965, 5.388, 18.222], [1.841, 5.652, 18.314], [9.396, 2.48, 16.244], [3.984, 10.371, 11.541], [1.968, 10.305, 15.217], [7.213, 2.799, 19.816], [3.434, 5.603, 12.211], [1.034, 6.923, 12.114], [9.826, 7.745, 14.16], [5.297, 2.996, 15.71], [0.264, 4.233, 18.695], [5.412, 6.845, 11.824], [8.745, 5.262, 12.587], [0.476, 3.75, 16.434], [8.581, 7.561, 15.99]]}, "notes_on_the_results": {"known_limit": "Where our DFT code holds a lanthanide's 4f shell in the core, it uses pslibrary's PAW files with an added f projector. That projector was set by agreement with VASP, so a repeat in VASP isn't wholly independent. "}, "run_times": ["melt and quench of 2 cells with the learned potential PET-MAD, 64 runs (166 atoms): 2,256 to 5,454 s each on 4 vCPUs (AMD EPYC, Intel Xeon).", "r²SCAN relaxation in our DFT code, 128 runs (166 atoms): 138 to 1,035 s each on 16 vCPUs (AMD EPYC, Intel Xeon).", "HSE06 single point in our DFT code, 4 runs (166 atoms): 427 to 1,024 s each on 16 vCPUs (AMD EPYC, Intel Xeon)."]}